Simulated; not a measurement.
{"formula": "Y8CP3Se3", "space_group": "R-3m", "property": "optical response and colour of a metal", "method": {"name": "r²SCAN", "program": "dft", "known_error": "In our tests on 21 metals, its reflectance near 633 nm missed the measured one by 4 percentage points in the median, but by 19 to 28 in copper, TiN and AuAl₂, and in an earlier test by 38 in VN."}, "notes": ["The spectrum is that of independent particles, without local fields or spin–orbit coupling. The free electrons' damping isn't calculated, but taken as 0.1 eV. The transitions between bands are smeared by 0.1 eV, and their lifetimes, which would smooth peaks and dips, are left out.", "A reflectance is a flat surface's at normal incidence, and the colour is that of its mirror reflection in daylight. They and ε are means over polarisations. The film is free-standing and has that mean ε, and the sunlight is AM1.5G. The sphere is far smaller than the wavelength, and a value for a range is a mean over photon energy. The dip is the lowest clear local minimum from 390 to 750 nm, and its place is only rough.", "The lowest plasmon is taken as the first energy at which ε₁ rises through zero with an ε₂ under 2, or under 5 if that zero is sharp. The strongest peak of energy loss can lie far higher. Over 8 eV ε₁ often grazes zero, so the plasmon can be many eV wide, and another zero could have counted. Its energy hasn't been tested against measurement."], "values": {"unscreened_plasma_energy_of_free_electrons_eV": 3.13, "least_unscreened_plasma_energy_over_polarisations_eV": 2.56, "polarisation_of_plasmon_and_onset": "across c", "lowest_plasmon_eV": 16.26, "interband_onset_eV": null, "reflectance_percent": {"450 nm": 28, "550 nm": 23, "633 nm": 19, "650 nm": 19}, "permittivity_at_633_nm": {"ε1": 3.4, "ε2": 3.7}, "dip_in_reflectance": {"wavelength_nm": 610, "reflectance_percent": 18}, "interband_ε2": {"0.5 eV": 29, "0.75 eV": 9.0, "1 eV": 4.0, "1.25 eV": 5.0, "1.5 eV": 4.8, "2 eV": 3.4, "3 eV": 6.4, "5 eV": 6.6}, "colour_CIELAB": {"L*": 54, "a*": -3, "b*": -9, "C*": 9}, "sunlight_absorbed_by_an_opaque_piece_percent": 63, "daylight_through_a_10_nm_film_percent": 64, "width_of_hyperbolic_range_eV": 0.0, "absorption_of_a_small_sphere_in_water_um2_per_um3": {"400 to 700 nm": 12, "700 to 1350 nm": 18}, "mean_interband_ε2_from_800_to_2500_nm": 8.1}, "structure": {"cell": {"a": 7.934, "c": 19.87}, "sites": [["Y", "6c", 0, 0, 0.2571], ["Y", "18h", 0.155, 0.845, 0.0723], ["C", "3a", 0, 0, 0], ["P", "9e", 0.5, 0, 0], ["Se", "9d", 0.5, 0, 0.5]], "relaxed_in": "r²SCAN", "starting_structure": "a calculated one from the Alexandria database"}, "ground_state": {"method": "r²SCAN", "program": "dft", "energy_above_hull_meV_per_atom": 42, "magnetic_order": "none"}, "notes_on_the_results": {"notes": ["The free electrons' plasma energy is 3.13 eV (3.4 across c and 2.6 along c). The plasmon is given for light polarised across c, where the crystal conducts best. That polarisation's ε₁ first rises through zero at 1.60 eV, but with an ε₂ of 3.9 that is too damped to count as a plasmon. With such a loss a zero counts only if its width is under a fifth of its energy, and this one's width is 0.93 eV. The lowest zero that is sharp, or has little loss, is the plasmon at 16.26 eV.", "Up to 8 eV, the mean ε₂ of the transitions between bands has a local peak of 8.2 at 4.1 eV. For light polarised across c, the ε₂ of the transitions between bands is already over 1 at 0.3 eV, the lowest energy that is looked at, so no onset is given. A clear window, in which it stays under 1 just above the plasmon, is looked for only where the plasmon lies under 5 eV.", "At 633 nm, by axis, ε is 3.4 + 2.8i across c and 3.4 + 5.7i along c. Depending on the polarisation, it reflects 15% across c and 26% along c, a contrast of 10 points by the unrounded values.", "Between 0.5 and 5 eV, a small sphere of it in water absorbs with its most prominent peak at 1.35 eV, where its cross-section for each volume is 22 μm² per μm³ and ε is −2.3 + 4.8i for the polarisation that absorbs most. By 5 eV that cross-section has risen further, to 40. The sphere's plasmon needs ε₁ near −3.5 and a small ε₂.", "From 1.04 eV to 1.59 eV, ε₁ is negative for one polarisation and positive for another, and that is the widest of several such stretches. But to count as hyperbolic it has to be larger in size than ε₂ in both, and no such range is 0.05 eV wide. Within that stretch it comes nearest at 1.30 eV, where ε is −2.9 + 5.0i across c and 3.4 + 6.0i along c."]}, "run_times": {"this_property": ["r²SCAN single point with independent-particle optics (15 atoms, 6×6×6 k-mesh, 220 bands, k·p interpolation between the k-points): 2.2 min on 4 vCPUs (AMD EPYC)."]}}